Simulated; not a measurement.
{"subject": "Segregation of F as an interstitial to the (211) twin boundary of WSi2 (C11b)", "series": ["Guests as interstitials at the (211) twin boundary of WSi2 (C11b), in which the guest changes", "F as an interstitial at the grain boundaries of WSi2 (C11b), in which the boundary changes"], "method": "Plane-wave PAW r²SCAN, at a cutoff of 570 eV, with no spin–orbit coupling, zero-point energy or entropy. The periodic cell has 162 sites and one guest for every 0.85 nm² of the boundary, 8.4 Å from its images. Its size is fixed, and its second boundary, whose atoms are held, is 12.9 Å away. The learned potential PET-MAD proposed forms at the boundary from 90 starts. r²SCAN relaxed 15 of those forms, mostly the likeliest to be lowest. The perfect crystal, in a cell of 81 sites, was searched likewise. Throughout, the perfect crystal included, the guest is an added atom. It may prefer another sort of site, which isn't compared here. A guest beside a vacancy wasn't tried, and a large one may lie lower there. Relaxations ran to 0.015 eV/Å, looser than the program's default, on 4 k-points with a Gaussian smearing of 0.25 eV. Each energy is a single point on 27 k-points, at a smearing of 0.15 eV, with a search for lower electronic states, extrapolated to no smearing. In those the program solves a few k-points and interpolates to the rest, which isn't its default, and the search's trials take a coarser mesh. The other cells' meshes are about as dense. The other methods are such single points on r²SCAN's lowest structures, scaled to their own volume of WSi2: PBEsol (510 eV, lengths × 0.9988) and RPBE (510 eV, lengths × 1.011). Neighbours are an element's atoms up to 1.25 times as far as its nearest. A segregation energy is a form's energy less that of the guest's lowest form in the perfect crystal, so a negative one means that the boundary binds it. The perfect crystal's two low forms were also relaxed in r²SCAN in a cell of 432 sites, where that method puts the other one lower. That changes its lowest energy by -0.14 eV in r²SCAN, +0.03 eV in PBEsol and +0.03 eV in RPBE, and the segregation energies count from there. Whether the guest would dissolve or precipitate isn't tested.", "known_errors": "In our tests on 6 cases in conducting compounds, twice the area moved the lowest segregation energy by 0.03 eV on average (3% of the mean size, and at most 0.05 eV), and the change in the work of separation by 0.02 eV on average (2% of the mean size, and at most 0.03 eV). Harder searches on other potentials found a form over 0.05 eV lower, in the bulk or at the boundary, in 1 of 20 random cases, and on the faces in 1 of 20. The wider cells were of NiAl, RuAl and TiN, the searches were in those, ZrN and TaN, and neither had a silicide or an antisite. An added guest in a conducting compound has many forms. In MoSi2 and WSi2 a defect's energy can converge slowly with the cell's size. So a weak binding's sign may differ at a lower coverage. ", "lab_check": "Too few measurements could be compared to pass or fail our segregation energies in conducting compounds. Against the only one, a loosely measured free energy in NiAl, r²SCAN bound the guest too strongly, by 438% of the measured size.", "clean_boundary": {"method": "r²SCAN", "crystal": "C11b", "disorientation_deg": 42.16, "energy_J_m2": 1.596, "excess_volume_A": 0.22, "work_of_separation_J_m2": 3.33, "roomiest_hole_radius_A": 2.23, "roomiest_hole_radius_in_the_bulk_A": 1.74, "repeat_in_coincidence_cells": 1, "found_by": "A search of 1,173 trials on interatomic potentials, ranked by the learned PET-MAD, varied the grains' slide, the boundary's number of atoms and its repeat, at the crystal's composition. r²SCAN relaxed the lowest candidates, and this is the lowest of those that ended soundly, or the simplest that ties with it."}, "in_the_perfect_crystal": [{"form": "interstitial", "r²SCAN": {"nearest_site_of_the_clean_cell_A": 1.04, "guest_to_neighbours_A": {"Si": [1.67], "W": [2.15, 2.15]}, "guest_Voronoi_volume_A3": 10.2, "largest_move_of_the_host_A": 0.64, "guest_Bader_charge_e": -0.98}}, {"form": "interstitial", "r²SCAN": {"nearest_site_of_the_clean_cell_A": 1.01, "guest_to_neighbours_A": {"Si": [1.58], "W": [1.99]}, "guest_Voronoi_volume_A3": 10.5, "largest_move_of_the_host_A": 0.59, "guest_Bader_charge_e": -0.99, "above_the_lowest_eV": 0.03}}], "at_the_boundary": [{"form": "interstitial, 0.8 Å from the plane", "such_places_per_nm2": 7.02, "r²SCAN": {"nearest_site_of_the_clean_cell_A": 0.85, "guest_to_neighbours_A": {"Si": [1.69], "W": [2.14]}, "guest_Voronoi_volume_A3": 12.0, "largest_move_of_the_host_A": 0.85, "guest_Bader_charge_e": -0.94, "segregation_energy_eV": -3.12}}, {"form": "interstitial, 1.0 Å from the plane", "such_places_per_nm2": 7.02, "r²SCAN": {"nearest_site_of_the_clean_cell_A": 0.81, "guest_to_neighbours_A": {"Si": [1.72], "W": [2.07]}, "guest_Voronoi_volume_A3": 12.4, "largest_move_of_the_host_A": 1.14, "guest_Bader_charge_e": -0.93, "segregation_energy_eV": -2.79}}, {"form": "interstitial, 0.3 Å from the plane", "such_places_per_nm2": 7.02, "r²SCAN": {"nearest_site_of_the_clean_cell_A": 1.13, "guest_to_neighbours_A": {"Si": [1.75, 1.77]}, "guest_Voronoi_volume_A3": 11.6, "largest_move_of_the_host_A": 0.85, "guest_Bader_charge_e": -1.03, "segregation_energy_eV": -2.77}}, {"form": "interstitial, on the plane", "such_places_per_nm2": 3.51, "r²SCAN": {"nearest_site_of_the_clean_cell_A": 0.93, "guest_to_neighbours_A": {"Si": [1.71], "W": [2.1, 2.19]}, "guest_Voronoi_volume_A3": 11.9, "largest_move_of_the_host_A": 0.93, "guest_Bader_charge_e": -0.95, "segregation_energy_eV": -2.61}}, {"form": "interstitial, on the plane", "such_places_per_nm2": 3.51, "r²SCAN": {"nearest_site_of_the_clean_cell_A": 2.07, "guest_to_neighbours_A": {"W": [2.17, 2.17, 2.33], "Si": [2.46, 2.49, 2.49, 2.54, 2.54, 2.54, 3.0]}, "guest_Voronoi_volume_A3": 11.0, "largest_move_of_the_host_A": 0.24, "guest_Bader_charge_e": -0.81, "segregation_energy_eV": -1.97}}, {"form": "interstitial, 0.8 Å from the plane", "such_places_per_nm2": 7.02, "r²SCAN": {"nearest_site_of_the_clean_cell_A": 1.24, "guest_to_neighbours_A": {"Si": [1.71], "W": [2.18, 2.33]}, "guest_Voronoi_volume_A3": 11.0, "largest_move_of_the_host_A": 0.52, "guest_Bader_charge_e": -0.96, "segregation_energy_eV": -1.97}}], "lowest_form": {"segregation_energy_eV": {"r²SCAN": -3.12, "PBEsol": -3.11, "RPBE": -3.01}, "agreement": "The methods agree on the sign. In r²SCAN, PBEsol and RPBE the boundary binds the guest. They span 0.11 eV, or 4% of the largest."}, "cohesion": {"method": "The cell is parted at the weakest cut that was found for the clean boundary (others may be as weak) by 13 Å of vacuum, with a dipole correction, and relaxed. The change in the work of separation is the guest's energy on the faces less that in its lowest form at the boundary (Rice and Wang's measure), so a positive one strengthens it and a negative one embrittles it. This is ideal brittle parting, with no plasticity, and it matters only as far as the guest gathers there. r²SCAN relaxed 5 of the potential's forms on the faces.", "lab_check": "Too few measurements could be compared to pass or fail our changes to cohesion in conducting compounds. r²SCAN had the right sign for 0 of 2 guests that mechanical tests find to strengthen NiAl's boundaries, or for 2 of 2 with the guest left where the cut finds it. No other compound was checked.", "with_the_guest_in_its_lowest_form_on_or_just_under_either_face": {"form": "added, 1.1 Å beyond the outermost plane of a face that ends in Si", "r²SCAN": {"guest_to_neighbours_A": {"Si": [1.69]}, "largest_move_of_the_host_A": 0.19, "guest_Bader_charge_e": -0.87, "change_in_work_function_eV": -0.08, "segregation_energy_eV": -6.89}, "change_in_work_of_separation_eV_per_guest": {"r²SCAN": -3.78, "PBEsol": -3.7, "RPBE": -3.76}, "at_this_coverage": {"r²SCAN": {"J_m2": -0.71, "percent_of_the_clean_work": -21.3}}, "agreement": "The methods agree on the sign. In r²SCAN, PBEsol and RPBE it lowers the work of separation of the boundary. They span 0.08 eV, or 2% of the largest."}, "with_the_guest_left_where_that_cut_finds_it": "the same form"}, "structure": {"about": "The lowest form at the boundary, relaxed in r²SCAN, in Å, from the guest outwards. The boundary is normal to z.", "cell": [[9.336, 3.967, 0.0], [-2.873, 7.935, 0.0], [0.0, 0.0, 25.862]], "atoms": "F 0.00 0.00 0.00; Si 0.42 -0.15 -1.63; W -1.69 1.05 0.78; Si -1.79 -1.64 0.38; Si 0.55 2.49 0.43; W 1.24 0.86 2.23; Si 1.20 -1.76 1.67; Si -0.93 -0.59 2.61; Si 2.45 -1.28 -0.81; W 0.44 -2.78 -0.90; Si -1.64 -1.52 -2.01; W 2.62 1.26 -0.87; W -1.68 1.05 -2.49; Si 0.47 2.43 -2.00; Si 3.31 -0.30 1.18; Si -0.95 1.96 3.06; Si -2.60 2.69 -0.86; W -0.93 -3.15 2.14; Si 1.22 -1.80 -3.36; Si -3.85 -0.31 1.18; W 1.23 0.80 -3.80; Si -1.68 3.63 1.16; Si 3.33 2.23 1.64; Si 3.41 -0.34 -2.84; Si -0.94 -0.61 -4.32; Si 1.25 3.40 2.64; W 3.36 -2.93 0.76; Si -1.98 -3.98 -0.84; Si 1.94 -0.86 4.04; Si 2.32 3.97 -0.83; W -3.10 0.57 3.51; Si -3.87 2.24 1.62; Si -3.82 -0.32 -2.84; Si -3.11 -2.01 3.04; W -4.62 1.25 -0.84; Si -1.67 3.63 -2.86; W -3.87 -2.95 0.75; W -0.23 0.29 4.96; Si -4.77 -1.25 -0.84; Si -0.23 -2.28 4.45; W -0.92 -3.15 -3.81; W 3.36 -2.93 -2.42; Si 1.94 1.70 4.47; Si 3.35 2.22 -3.29; Si -0.94 1.95 -4.74; W 1.93 -3.41 3.53; W -3.81 -2.92 -2.41; W 4.09 0.56 3.53; Si 4.08 -2.01 3.05; Si -3.86 2.23 -3.30; Si 1.24 3.37 -4.26; Si 5.53 -1.54 0.39; Si -3.09 3.12 4.02; Si -3.10 -2.02 -4.71; Si -2.37 -1.10 5.42; W -3.09 0.56 -5.20; Si 1.95 -0.86 -5.70; Si -3.08 -4.55 2.61; Si 5.55 -1.54 -2.04; Si -0.22 2.86 5.42; W 3.39 4.79 2.14; Si -2.38 1.43 5.87; W 1.95 -3.42 -5.21; Si 4.10 3.12 4.03; Si -0.22 -2.29 -6.13; Si 4.10 -2.02 -4.71; W -2.38 -3.67 4.95; W -0.21 0.29 -6.62; W 4.09 0.56 -5.19; Si 1.95 1.69 -6.15; W 1.94 4.27 4.96; W 2.66 0.03 6.35; Si 2.65 -2.54 5.88; Si -3.07 -4.55 -4.27; W 3.39 4.78 -3.80; Si 0.51 -1.36 6.84; Si -5.26 1.69 4.45; Si -3.08 3.11 -5.68; Si 4.81 -1.10 5.42; Si 0.50 1.18 7.27; W 0.50 -3.93 6.34; Si -2.37 -1.11 -7.08; Si -0.21 2.86 -7.09; Si 4.10 3.11 -5.68; Si 4.80 1.43 5.88; W -4.52 0.04 6.34; Si 2.66 2.61 6.85; W -2.37 -3.68 -6.61; W -1.65 -0.24 7.77; Si -1.66 -2.79 7.27; Si -2.37 1.43 -7.55; W 1.94 4.25 -6.61; Si -5.25 1.68 -6.12; Si 2.66 -2.54 -7.55; W 2.66 0.03 -8.01; Si -4.52 2.61 6.84; W 0.50 3.73 7.77; Si 4.82 -1.11 -7.08; Si 0.51 -1.37 -8.51; Si -1.65 2.34 8.24; W 0.51 -3.94 -8.01; Si 0.50 1.17 -8.94; Si 3.38 -1.63 8.25; Si 4.81 1.43 -7.54; W -4.52 0.03 -8.01; Si -3.80 -1.63 8.24; W 1.21 -0.49 9.15; Si 1.20 -3.06 8.68; Si 2.67 2.60 -8.51; Si 2.65 5.15 7.27; Si 3.35 0.91 8.68; Si -1.66 -2.79 -8.93; Si -3.83 0.91 8.68; W -1.65 -0.24 -9.43; W -3.81 -4.20 7.77; Si -0.90 -1.90 9.66; Si 1.26 2.07 9.66; Si -4.52 2.60 -8.51; W 0.50 3.73 -9.43; Si -0.92 0.64 10.11; W -0.94 -4.46 9.15; Si -1.65 2.33 -9.91; W 3.37 3.48 9.15; Si 3.38 -1.63 -9.91; Si 2.65 5.14 -8.93; Si -3.80 -1.63 -9.91; Si 1.20 -3.07 -10.35; W 1.21 -0.49 -10.81; Si 3.35 0.90 -10.35; W -3.07 -0.73 10.53; W -3.81 -4.21 -9.43; W -0.92 3.24 10.53; Si -3.83 0.90 -10.35; Si -3.07 -3.33 10.11; Si 1.23 4.61 10.11; Si 1.92 -2.12 10.88; W 4.11 -0.73 10.53; Si -3.10 1.85 10.88; Si -0.90 -1.90 -11.33; Si 1.26 2.06 -11.33; Si -3.05 -5.87 9.66; W -0.94 -4.46 -10.81; Si 4.08 1.85 10.88; Si -0.92 0.64 -11.77; W 3.36 3.47 -10.81; W -0.13 -0.92 12.10; Si 0.04 1.57 12.10; Si 2.27 0.30 12.10; Si -2.11 -2.39 12.10; W -3.07 -0.73 -12.19; Si -3.07 -3.33 -11.77; W 2.02 3.05 12.10; Si 0.12 -3.66 12.10; W -0.92 3.24 -12.19; Si 1.23 4.61 -11.77; Si 1.92 -2.12 -12.55; W 4.11 -0.73 -12.19; Si -4.91 0.30 12.10; Si -3.10 1.85 -12.55; Si -3.05 -5.87 -11.33; W -2.29 -4.89 12.10; Si 4.08 1.85 -12.55; Si 5.07 -2.39 12.10"}, "run_times": ["relaxations with the learned potential PET-MAD, which propose the guest's sites, 3 runs (81 to 162 atoms): 241 to 793 s each on 16 vCPUs (AMD EPYC).", "r²SCAN relaxation, 53 runs (81 to 163 atoms): 89 to 705 s each on 8 vCPUs (AMD EPYC, Intel Xeon).", "r²SCAN single point, with a search for lower electronic states, in the DFT code, 5 runs (81 to 82 atoms): 285 to 490 s each on 8 vCPUs (AMD EPYC, AMD EPYC 9755, Intel Xeon).", "PBEsol stresses of the perfect crystal, for its lattice, in the DFT code (3 atoms): 22 s on 16 vCPUs (AMD EPYC).", "PBEsol single point, with a search for lower electronic states, in the DFT code, 4 runs (81 to 82 atoms): 159 to 404 s each on 8 vCPUs (AMD EPYC, Intel Xeon).", "RPBE stresses of the perfect crystal, for its lattice, in the DFT code (3 atoms): 25 s on 16 vCPUs (AMD EPYC).", "RPBE single point, with a search for lower electronic states, in the DFT code, 4 runs (81 to 82 atoms): 163 to 254 s each on 8 vCPUs (AMD EPYC, Intel Xeon).", "r²SCAN single point, with a search for lower electronic states, in the DFT code (162 atoms): 841 s on 16 vCPUs (AMD EPYC).", "r²SCAN single point, with a search for lower electronic states, in the DFT code, 10 runs (162 to 163 atoms): 34 to 65 s each on one H200.", "PBEsol single point, with a search for lower electronic states, in the DFT code, 4 runs (162 to 163 atoms): 18 to 32 s each on one H200.", "RPBE single point, with a search for lower electronic states, in the DFT code, 4 runs (162 to 163 atoms): 20 to 38 s each on one H200.", "r²SCAN relaxation, 7 runs (162 to 163 atoms): 16 to 29 s each on one H200.", "r²SCAN relaxation, 2 runs (433 atoms): 23 to 29 s each on one H100.", "r²SCAN single point, with a search for lower electronic states, in the DFT code, 3 runs (432 to 433 atoms): 64 to 119 s each on one H100.", "PBEsol single point, with a search for lower electronic states, in the DFT code, 3 runs (432 to 433 atoms): 27 to 41 s each on one H100.", "RPBE single point, with a search for lower electronic states, in the DFT code, 3 runs (432 to 433 atoms): 29 to 44 s each on one H100."]}